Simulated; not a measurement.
{"material": "an amorphous solid of 7.1% H, 92.9% Si by atoms, at 2.4 g/cm³", "nominal_atomic_percent": {"H": 7.1, "Si": 92.9}, "how_its_cells_were_made": "Learned potentials (NEPs) cooled 6 melts of about 106 atoms (starting temperature 1900 to 2100 K) at 4.1 to 280 K/ps, at the stated density. Of several coolings of each, the amorphous one of lowest energy was annealed by the learned potential PET-MAD. The amorphous ones were 5 from NEP89 and 1 from the NEP fitted to PBEsol. VASP, in r²SCAN+rVV10 without spin, then relaxed each glass's atoms at 0 K. Springs hindered gas molecules from forming while it was hot. The density is an input. So fast a quench leaves far more dangling bonds than a real film has, and the composition may really crystallise or unmix.", "cells": 6, "density": {"method": "It's an input.", "g_per_cm3": 2.4}, "pressure": {"method": "The static pressure at that density, in r²SCAN+rVV10 by our DFT code.", "known_error": "It was within 1.5 GPa of VASP's in 19 films. It depends on the quench, and isn't a prediction of a deposited film's stress.", "gpa": 3.6}, "thermal_conductivity": {"method": "Calculated by the harmonic theory of Allen and Feldman, in r²SCAN+rVV10 without spin, by our plane-wave PAW DFT code. That relaxed each cell's atoms again at its volume, to 0.003 eV/Å, and found its force constants by perturbation theory, at 500 eV and the k-point (¼, ¼, ¼). They were interpolated to 4×4×4 wavevectors. The long-ranged forces of the Born charges are left out in every cell, where the filled and empty levels at that k-point, which may be a defect's, lie within 0.5 eV, and the levels there are smeared by 0.05 eV. A mode's diffusivity sums its couplings to the others by the heat flux, and we gave that sum's delta function a Gaussian's standard deviation of 1.1 to 1.2 meV, which is four spacings of the lower half of the modes. The modes have Bose–Einstein statistics, and the structure is frozen at every temperature. Anharmonicity, the long free paths of sound waves, any electrons' heat and a film's interfaces are left out.", "known_error": "It failed its check, and can read far too low. For 17 films of silicon nitride, silicon and carbon at room temperature, it gave a median 0.7 of the measured value, and 0.4 to 1.0 for eight in ten. It told them apart no better than one constant does. Hydrogenated silicon came out at a third of the measured value, and a bulk diamond-like carbon at under a tenth. Three carbon films read 0.8 to 1.5 at room temperature, and 0.4 to 0.9 at 100 K.", "numerical_tests": "In tests on ten networks' cells, more k-points moved the value at 300 K by 1% or less, and the Born charges' forces by up to 3%. Twice the atoms raised silicon's by 11%. VASP's force constants, with our own sum, agreed within about 1% in one cell.", "cautions": ["Some of these results are doubtful; see the notes after them."], "at_300_k_w_per_m_k": 0.724, "its_standard_error_over_the_cells": 0.02, "by_cell_at_300_k_w_per_m_k": {"1": 0.706, "2": 0.726, "3": 0.81, "4": 0.652, "5": 0.727, "6": 0.724}, "thermal_diffusivity_at_300_k_mm2_per_s": 0.408, "by_temperature_w_per_m_k": {"100 K": 0.436, "150 K": 0.57, "200 K": 0.648, "250 K": 0.695, "300 K": 0.724, "400 K": 0.757, "500 K": 0.774, "600 K": 0.783}, "notes_on_the_results": {"cautions": ["In cell 1, halving or doubling the Gaussian changes the value at 300 K by 10%.", "In every cell, halving or doubling the Gaussian changes the value at 100 K by 12 to 16%."]}}, "minimum_thermal_conductivity": {"method": "Cahill and Pohl's formula, for comparison, with the speeds of sound from Voigt's averages of VASP's r²SCAN+rVV10 elastic constants. For those a learned potential proposed how the ions follow a strain.", "known_error": "For 17 films, the value at 300 K was a median 0.75 of the measured one, and 0.55 to 1.5 for eight in ten. It told them apart no better than one constant does.", "longitudinal_and_transverse_speeds_km_per_s": [7.67, 4.33], "at_300_k_w_per_m_k": 1.1, "at_high_temperature_w_per_m_k": 1.3}, "thermodynamics": {"method": "Our harmonic sums over the same r²SCAN+rVV10 modes of our DFT code, at constant volume.", "known_error": "They weren't checked against measurements. They leave out anharmonicity, expansion, the glass transition and the configurational entropy.", "heat_capacity_j_per_g_k": {"100 K": 0.301, "150 K": 0.465, "200 K": 0.59, "250 K": 0.678, "300 K": 0.739, "400 K": 0.813, "500 K": 0.853, "600 K": 0.878}, "vibrational_entropy_at_300_k_j_per_k_and_mole_of_atoms": 19.8, "zero_point_energy_mev_per_atom": 69.6}, "vibrations": {"method": "Our sums over the same harmonic r²SCAN+rVV10 modes and Allen–Feldman diffusivities of our DFT code, with the cells pooled. A participation ratio is 1 where all atoms share a mode's energy equally.", "known_error": "They weren't checked against measurements. In four cells of various glasses, VASP's wavenumbers agreed within about 5 cm⁻¹ (root mean square). So small a cell describes the lowest band poorly, and overstates a localised mode's participation ratio.", "columns": ["per cent of the modes", "their mean diffusivity in mm²/s", "per cent of the conductivity at 300 K", "their mean participation ratio at Γ"], "by_wavenumber_per_cm": {"0 to 100": [5.2, 1.158, 19.0, 0.47], "100 to 200": [27.5, 0.522, 43.5, 0.54], "200 to 300": [9.3, 0.649, 16.9, 0.45], "300 to 400": [14.5, 0.33, 12.1, 0.45], "400 to 500": [25.3, 0.132, 7.3, 0.38], "500 to 600": [12.9, 0.046, 1.1, 0.17], "600 to 700": [2.1, 0.008, 0.0, 0.03], "700 to 800": [0.7, 0.001, 0.0, 0.02], "800 to 900": [0.1, 0.0, 0.0, 0.02], "900 to 1000": [0.1, 0.0, 0.0, 0.02], "1900 to 2000": [0.1, 0.0, 0.0, 0.01], "2000 to 2100": [0.5, 0.0, 0.0, 0.01], "2100 to 2200": [1.5, 0.003, 0.0, 0.01], "2200 to 2300": [0.4, 0.002, 0.0, 0.01]}}, "run_times": ["melt and quenches on learned NEPs in LAMMPS, and an anneal on PET-MAD-S 1.6, 6 runs (102 to 108 atoms): 4,178 to 4,356 s each on 4 vCPUs (AMD EPYC).", "r²SCAN+rVV10 relaxation, perturbation theory and Allen–Feldman sums in our DFT code, 6 runs (102 to 108 atoms): 1,370 to 1,764 s each on 16 vCPUs (AMD EPYC)."]}